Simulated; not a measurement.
{"material": "amorphous Ta₉₄Nb₆ oxide", "family": "optical oxide films and glasses", "design": {"base": "Ta", "second": "Nb", "second_percent": 6, "third": null, "third_percent": 0, "fourth": null, "fourth_percent": 0}, "nominal_atomic_percent": {"Nb": 1.71, "O": 71.43, "Ta": 26.86}, "method": "One cell of this glass, which learned potentials quenched from the melt and DFT then relaxed. One cell's values scatter about the glass's. Springs kept the hot anions from pairing. So fast a quench leaves more disorder than a real glass has, and the composition may really crystallise or unmix. VASP then calculated the cells in r²SCAN+rVV10 at one k-point, without spin. A cell counts as relaxed if no force is over 0.15 eV/Å. A learned potential proposes how the ions follow a strain or a field, and directions in which it slides are pinned. That can leave one cell's modulus a fifth too high. The moduli are Voigt's averages, an upper bound. Neighbours are counted within 1.32 times the cation's usual distance to its three nearest anions, and their means are over the cations. The mean bond length averages each kind of bond's median. The formation energy is from the elements' crystals and molecules, whose runs had their own cutoff and k-meshes, with no correction. The electrons' responses are plain r²SCAN's. The spectrum is of independent electrons on a finer mesh, with the empty bands raised by HSE06's shift. Tauc's line is fitted where α is 30,000 to 200,000 per cm, and no gap is given where it ends well below the cells' lowest transitions. The index is at 633 nm, from ε∞ in a finite field, with that spectrum's dispersion.", "check_against_measurements": {"summary": "Against measurements on dense films and bulk glasses of oxides and oxynitrides, this method's mean error, and its root-mean-square error in a change, were: density 1% low and 5% (45 cases); Young's modulus 18% low and 21% (29 cases); index 1% high and 3% (34 cases); dielectric constant κ 3% low and 37% (76 cases); Tauc gap 13% low and 23% (31 cases, and 1 with no value). Over amorphous materials of all sorts, they were 1% high and 2% for 50 bond lengths, and 1% high and 13% for 53 coordination numbers. No formation energy or thermal conductivity was compared.", "properties": {"density": {"bar": "met", "least_change_taken_as_resolved": "12%"}, "Young's modulus": {"bar": "missed, with an error in a change of 21% (23% among films), against a bar of 11% and 64% for predicting no change", "least_change_taken_as_resolved": "26%"}, "refractive index": {"bar": "missed, with an error in a change of 4.1% among films, against a bar of 3.5% and 19% for predicting no change", "least_change_taken_as_resolved": "7%"}, "dielectric constant κ": {"bar": "missed, with an error in a change of 37% (45% among films), against a bar of 15% and 90% for predicting no change", "least_change_taken_as_resolved": "57%"}, "Tauc gap": {"bar": "missed, with an error in a change of 23%, against a bar of 9% and 39% for predicting no change", "least_change_taken_as_resolved": "26%"}, "mean bond length": {"bar": "missed, with an error in a change of 2.7% among films, against a bar of 2% and 22% for predicting no change", "least_change_taken_as_resolved": "4%"}, "mean coordination number": {"bar": "missed, with an error in a change of 13% (15% among films), against a bar of 10% and 69% for predicting no change", "least_change_taken_as_resolved": "17%"}}}, "atoms_in_the_cell": {"Nb": 2, "O": 70, "Ta": 26}, "density_g_per_cm3": 7.315, "youngs_modulus_gpa": 96.605, "mean_coordination": 5.857, "mean_bond_length_angstrom": 1.972, "formation_energy_ev_per_atom": -3.014, "static_dielectric_constant": 19.606, "refractive_index": 2.122, "tauc_gap_ev": 4.522, "bulk_modulus_gpa": 76.929, "shear_modulus_gpa": 37.423, "electronic_dielectric_constant": 4.31, "hse06_gap_between_levels_at_gamma_ev": 4.414, "failures": [], "structure_from_the_learned_potential": {"cubic_cell_side_angstrom": 11.282, "positions_angstrom": {"Nb": [[4.866, 1.251, 8.783], [1.589, 4.965, 1.169]], "O": [[3.785, 9.002, 0.539], [10.403, 3.308, 5.165], [6.604, 0.122, 8.385], [6.951, 7.951, 4.544], [1.925, 6.564, 7.958], [2.207, 6.118, 11.091], [4.3, 0.338, 7.176], [4.125, 6.817, 6.211], [10.029, 1.487, 7.961], [10.789, 7.656, 2.841], [5.983, 9.45, 2.566], [10.891, 7.83, 5.71], [7.562, 3.129, 6.426], [0.847, 3.854, 3.089], [4.3, 4.887, 4.683], [10.682, 10.794, 9.939], [2.523, 1.626, 1.696], [6.228, 7.331, 0.652], [1.889, 10.723, 8.919], [3.118, 2.538, 4.212], [11.183, 5.581, 9.547], [6.385, 8.663, 9.614], [3.457, 10.485, 2.746], [8.177, 9.161, 6.635], [9.392, 8.98, 0.818], [3.367, 0.338, 4.999], [9.287, 0.944, 5.546], [9.302, 6.705, 7.68], [8.266, 6.291, 1.916], [0.759, 1.715, 9.782], [3.411, 2.283, 8.332], [1.584, 6.182, 4.668], [10.96, 1.856, 1.436], [1.382, 1.169, 6.892], [5.864, 5.07, 11.198], [9.197, 9.805, 4.209], [1.642, 10.968, 0.277], [8.757, 9.203, 8.978], [10.763, 10.339, 6.916], [2.942, 4.986, 2.415], [6.525, 5.304, 3.743], [7.676, 0.185, 2.987], [5.261, 1.369, 2.296], [7.396, 1.76, 0.52], [5.303, 9.064, 7.281], [4.967, 6.88, 2.779], [0.314, 8.065, 11.135], [2.655, 8.408, 9.526], [1.663, 3.434, 0.182], [2.143, 3.692, 6.077], [11.138, 8.286, 8.729], [6.497, 2.664, 4.059], [9.621, 4.063, 7.863], [6.102, 10.621, 5.217], [6.358, 5.66, 6.129], [4.574, 6.703, 9.032], [11.074, 5.614, 1.219], [2.364, 8.035, 2.882], [8.953, 2.74, 2.858], [7.356, 5.915, 9.115], [6.752, 3.832, 1.653], [0.08, 0.948, 3.961], [4.839, 2.85, 6.338], [2.823, 9.165, 6.74], [4.261, 0.09, 10.151], [0.788, 9.77, 4.449], [5.969, 2.65, 9.542], [4.397, 8.667, 4.543], [8.599, 4.051, 10.438], [9.295, 6.893, 10.643]], "Ta": [[9.348, 2.613, 6.587], [3.457, 7.592, 7.71], [0.849, 7.921, 4.057], [10.499, 10.826, 5.029], [3.632, 1.052, 3.039], [6.097, 6.834, 10.088], [1.156, 6.964, 9.714], [7.185, 9.805, 3.966], [4.235, 10.072, 5.852], [2.476, 4.551, 4.379], [0.338, 0.49, 8.388], [6.091, 3.888, 5.42], [10.09, 9.114, 10.335], [2.855, 10.106, 10.441], [6.419, 5.786, 1.846], [9.906, 8.387, 7.162], [6.974, 3.39, 10.967], [3.038, 1.987, 6.302], [9.812, 7.082, 1.205], [9.298, 5.412, 9.097], [10.733, 2.604, 3.387], [6.982, 9.633, 8.097], [7.226, 1.898, 2.481], [4.126, 8.748, 2.362], [1.11, 1.583, 0.365], [5.494, 6.761, 4.785]]}}, "structure_relaxed_by_dft": {"cubic_cell_side_angstrom": 11.091, "positions_angstrom": {"Nb": [[4.553, 1.306, 8.439], [1.502, 4.797, 1.159]], "O": [[3.839, 9.208, 0.728], [10.131, 3.778, 5.01], [6.376, 0.265, 8.179], [7.185, 7.546, 4.682], [1.843, 6.486, 7.748], [2.016, 5.926, 10.818], [4.03, 0.132, 7.015], [4.353, 6.513, 6.377], [10.051, 1.829, 7.657], [10.834, 7.527, 2.746], [6.388, 8.987, 2.754], [10.929, 7.835, 5.608], [7.369, 2.521, 5.921], [0.782, 3.885, 3.045], [4.247, 4.718, 4.718], [10.28, 10.716, 9.683], [2.616, 1.199, 1.76], [5.595, 7.253, 0.894], [1.823, 10.65, 8.749], [3.118, 2.572, 4.026], [10.792, 5.522, 9.212], [6.06, 8.788, 9.627], [4.136, 10.197, 3.304], [7.913, 9.194, 6.427], [9.202, 8.923, 0.868], [3.211, 0.433, 4.843], [9.578, 1.335, 4.99], [9.081, 6.749, 7.365], [8.09, 6.234, 1.885], [0.653, 1.734, 9.818], [2.92, 2.156, 8.074], [1.747, 6.19, 4.685], [10.704, 1.916, 1.518], [1.116, 0.876, 6.436], [6.031, 5.121, 11.004], [9.399, 9.799, 4.502], [1.382, 10.619, 0.288], [8.43, 9.072, 8.781], [10.501, 10.305, 6.951], [2.882, 5.072, 2.352], [6.535, 4.855, 3.722], [7.634, 0.062, 3.149], [5.313, 0.923, 1.677], [7.534, 1.672, 0.414], [5.054, 8.9, 7.222], [5.021, 6.518, 2.982], [0.154, 7.861, 10.959], [2.533, 8.337, 9.389], [1.914, 3.214, 0.366], [1.825, 3.575, 5.863], [10.853, 8.227, 8.56], [5.703, 2.136, 3.756], [8.782, 4.209, 7.538], [6.063, 10.427, 5.251], [6.412, 5.084, 6.129], [4.32, 6.644, 9.074], [10.755, 5.416, 1.092], [2.641, 7.994, 2.874], [8.606, 2.673, 2.887], [7.04, 6.224, 8.835], [6.387, 3.56, 1.565], [0.555, 1.148, 3.812], [4.658, 2.566, 6.375], [2.724, 8.822, 6.226], [4.059, 0.249, 9.925], [1.057, 9.762, 4.286], [5.654, 2.659, 9.363], [4.66, 8.208, 4.56], [8.353, 4.065, 10.112], [8.952, 6.904, 10.451]], "Ta": [[9.183, 2.829, 6.346], [3.393, 7.533, 7.515], [1.109, 7.875, 3.973], [10.888, 10.943, 5.077], [3.963, 1.064, 3.005], [5.815, 6.941, 10.04], [1.015, 6.827, 9.451], [7.439, 9.525, 4.316], [4.167, 9.906, 5.454], [2.412, 4.484, 4.233], [0.296, 0.545, 8.362], [5.879, 3.492, 5.244], [9.759, 8.995, 10.146], [2.815, 9.948, 10.378], [6.342, 5.541, 1.884], [9.741, 8.415, 6.876], [6.826, 3.243, 10.718], [2.746, 1.931, 6.074], [9.717, 7.014, 1.207], [8.867, 5.55, 8.86], [10.42, 2.573, 3.474], [6.692, 9.579, 7.97], [7.056, 1.608, 2.319], [4.578, 8.439, 2.387], [1.084, 1.46, 0.552], [5.661, 6.431, 4.896]]}}, "run_times": ["melt and quench on the learned potential PET-MAD-S 1.6 (with VASP's single points, to correct its pressure), 6 runs (98 atoms): 3,776 to 5,488 s each on 4 vCPUs (AMD EPYC, Intel Xeon).", "r²SCAN+rVV10 relaxation in VASP, 6 runs (98 atoms): 1,026 to 2,100 s each on 16 vCPUs (AMD EPYC, Intel Xeon).", "r²SCAN response to a field in VASP, 4 runs (98 atoms): 1,616 to 3,317 s each on 16 vCPUs (AMD EPYC, Intel Xeon).", "r²SCAN+rVV10 force constants in VASP, 4 runs (98 atoms): 518 to 775 s each on 16 vCPUs (AMD EPYC, Intel Xeon).", "r²SCAN+rVV10 elastic constants in VASP, 5 runs (98 atoms): 832 to 1,442 s each on 16 vCPUs (AMD EPYC, Intel Xeon).", "HSE06 levels in VASP, 4 runs (98 atoms): 259 to 470 s each on 16 vCPUs (AMD EPYC).", "r²SCAN optical spectrum in VASP, 4 runs (98 atoms): 761 to 1,082 s each on 16 vCPUs (AMD EPYC).", "r²SCAN+rVV10 elastic constants in VASP, with no result: 1,642 s on 16 vCPUs (AMD EPYC)."]}